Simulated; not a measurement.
{"formula": "C15H8O7S", "space_group": "P-1", "property": "Bader charges", "method": {"name": "r²SCAN+rVV10, with Bader's analysis of the density", "program": "our DFT code", "known_error": "In our tests on over 100 crystals, our DFT code's and VASP's mean charges of an element differed by 0.01 e in the median, and by about 0.3 e at most, in perchlorates, where our DFT code's match a calculation with all the electrons."}, "notes": ["Sites are numbered by element in the order of the structure's list, and are given only where an element's atoms differ by 0.05 e or more.", "A Bader charge is not an oxidation state: in a salt it's usually smaller, and in an alloy it also counts how the atoms share the space.", "Our own script averages the atoms' charges, and gives any maximum of the density on a bond between two like atoms of a non-metal or metalloid to those atoms."], "caution": "The crystal's structure or ground state is in some doubt; see the notes after the results.", "structure": {"cell": {"a": 9.156, "b": 9.095, "c": 9.483, "alpha": 68.35, "beta": 63.8, "gamma": 61.03}, "sites": [["C", "2i", 0.0005, 0.094, 0.1629], ["C", "2i", 0.0244, 0.646, 0.1153], ["C", "2i", 0.0424, 0.5161, 0.2519], ["C", "2i", 0.0264, 0.9475, 0.2987], ["C", "2i", 0.1121, 0.2978, 0.947], ["C", "2i", 0.1373, 0.8514, 0.8956], ["C", "2i", 0.1286, 0.1721, 0.082], ["C", "2i", 0.153, 0.7194, 0.0353], ["C", "2i", 0.1777, 0.4579, 0.31], ["C", "2i", 0.1749, 0.8985, 0.3523], ["C", "2i", 0.2941, 0.6585, 0.0929], ["C", "2i", 0.2782, 0.1144, 0.1398], ["C", "2i", 0.3052, 0.5303, 0.2277], ["C", "2i", 0.2911, 0.9739, 0.279], ["C", "2i", 0.3785, 0.9093, 0.6739], ["H", "2i", 0.1837, 0.3571, 0.4161], ["H", "2i", 0.1854, 0.7942, 0.4553], ["H", "2i", 0.3522, 0.8442, 0.6172], ["H", "2i", 0.3928, 0.7141, 0.0304], ["H", "2i", 0.414, 0.4842, 0.2715], ["H", "2i", 0.364, 1.0383, 0.6062], ["H", "2i", 0.4015, 0.9345, 0.3186], ["H", "2i", 0.5103, 0.836, 0.6847], ["O", "2i", 0.0663, 0.1369, 0.6338], ["O", "2i", 0.0779, 0.5651, 0.6708], ["O", "2i", 0.2287, 0.382, 0.8708], ["O", "2i", 0.2585, 0.9198, 0.8347], ["O", "2i", 0.3499, 0.3114, 0.6045], ["O", "2i", 0.3505, 0.5671, 0.6433], ["O", "2i", 0.3883, 0.1793, 0.0774], ["S", "2i", 0.2707, 0.4509, 0.6831]], "relaxed_in": "r²SCAN+rVV10", "starting_structure": "a measured one from the Crystallography Open Database"}, "values": {"mean_charges_e": {"C": 0.26, "H": 0.09, "O": -1.24, "S": 3.95}, "charges_of_unlike_sites_e": {"C1": -0.01, "C2": 0.05, "C3": 0.38, "C4": 1.01, "C5": 0.42, "C6": 0.65, "C7": 0.04, "C8": 0.02, "C9": 0.05, "C10": -0.06, "C11": -0.01, "C12": 1.03, "C13": -0.01, "C14": -0.04, "C15": 0.44, "H1": 0.13, "H2": 0.1, "H3": 0.06, "H4": 0.14, "H5": 0.1, "H6": 0.08, "H7": 0.11, "H8": 0.04, "O1": -1.16, "O2": -1.25, "O3": -1.24, "O4": -1.16, "O5": -1.35, "O6": -1.36, "O7": -1.15}, "mean_basin_volumes_Å3": {"C": 9.4, "H": 5.9, "O": 15.8, "S": 4.0}}, "ground_state": {"method": "r²SCAN+rVV10", "program": "our DFT code", "energy_above_hull_meV_per_atom": 311, "magnetic_order": "none"}, "notes_on_the_results": {"notes": ["The remaining notes are on the crystal's structure and ground state.", "Its volume ends 7% smaller than in the measured structure from which it began. The calculation leaves out thermal and zero-point expansion.", "In our tests on crystals of molecules, so narrow a gap in r²SCAN+rVV10 was typically 25 to 40% narrower than HSE06's, which may itself be too narrow."]}, "run_times": {"this_property": ["Our DFT code, r²SCAN+rVV10 single point with Bader charges (62 atoms, 4×4×4 k-mesh): 45 s on 16 vCPUs (AMD EPYC)."]}}